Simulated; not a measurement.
{"title": "HCl breaking the Si–Si back bond of (*Si)₃SiF, on Si(111), with one H on each top Si atom", "sort": "cleavage of a back bond", "process": "chemical etching, by neutral molecules or atoms in a vacuum, with no ions, light or solvent", "equation": "(*Si)₃SiF + HCl(g) → (*Si)₂SiClF + *SiH", "notation": "A star marks an atom that is bound to the rest of the solid, a dot a dangling bond, and (g) one molecule or atom in the gas.", "surface": "Si(111), with one H on each top Si atom. On the reacting Si atom, F took the place of H.", "molecules": ["HCl, hydrogen chloride"], "series": [{"series": "A molecule breaks one of a surface atom's bonds (the proton's relay: none; the surface: Si(111), with one H on each top Si atom; the site: 1; the bond: to *Si (a back bond); the atom's end groups: F; the atom's bonds to the solid: 3)", "what_changes": "the etchant", "here": "HCl"}, {"series": "A molecule breaks one of a surface atom's bonds (the etchant: HCl; the proton's relay: none; the surface: Si(111), with one H on each top Si atom; the site: 1; the bond: to *Si (a back bond); the atom's bonds to the solid: 3)", "what_changes": "the atom's end groups", "here": "F"}, {"series": "A molecule breaks one of a surface atom's bonds (the etchant: HCl; the proton's relay: none; the atom's end groups: F; the atom's bonds to the solid: 3; the kind of bond: one to the solid)", "what_changes": "the surface and its site, and where an atom has unlike bonds the one that breaks", "here": "Si(111), with one H on each top Si atom; site 1; (*Si)₃SiF; bond to *Si (a back bond)"}, {"series": "A molecule breaks one of a surface atom's bonds (the etchant: HCl; the proton's relay: none; the surface: Si(111), with one H on each top Si atom; the site: 1; the atom's end groups at first: F; the kind of bond: one to the solid; the earlier steps' gas: HF)", "what_changes": "the number of earlier steps on that atom", "here": "0, (*Si)₃SiF, bond to *Si (a back bond)"}], "method": {"slab": "The slab was cut from the bulk crystal, with 3 bilayers and an H-capped back. The lowest bilayer and its H are held. For this record DFT relaxed all but the 27 held atoms of the slab's 72 (Si₅₄H₁₇F), in a periodic cell of 11.53 by 11.53 Å at 120° (1.15 nm²) that is 25 Å high.", "dft": "Plane-wave PAW DFT, with a cutoff of 570 eV (around which the plane waves fade out), a 2×2 mesh of k-points shifted from Γ by 0.5 and 0.5 of a step, Gaussian smearing of 0.01 eV and a dipole correction. Each gas is one molecule in a box, at the same cutoff. Structures were converged on r²SCAN+rVV10's own forces, to 0.03 eV/Å unless a doubt says otherwise, by our optimiser, in which a learned potential only chooses the next point. Each energy is then a single point with a search for lower electronic states, magnetic ones included. The values in HSE06-D3(BJ), rev-vdW-DF2, RPBE and ωB97M-V are such single points on r²SCAN+rVV10's structures, and not those methods' own minima or saddles. RPBE has no dispersion term, so can put a state that dispersion binds, as it does a large adsorbed molecule, far too high.", "search": "Paths were searched with the potential PET-MAD (PET-MAD-S 1.6, learned from r²SCAN without spin), with D3(BJ) added. From 3 choices of reacting atoms it relaxed 98 poses with the bonds half made, tried to climb from 4 of them to saddles, and drove the bonds from 10 other starts, and found 14 paths, repeats included. 5 of the lowest paths were then tried in DFT. The record gives one that runs downhill from the gas if there is one, and otherwise the lowest, preferring those without side reactions. Each saddle has a negative curvature in DFT, and was followed down on both sides. A lower path, or another reaction altogether, may exist. Any barrier between the gas and the path's start wasn't searched for in DFT. Beside those counts, a second search from 24 new starts, with another learned potential, offered DFT two further paths. The lowest product was also sought by a second search, from new starts.", "clusters": "A value “on a cluster” is the slab's in ωB97M-V, plus the named method's less ωB97M-V's on H16ClFSi7, which is cut from each structure around the reacting atoms, with H on its 13 cut bonds. A gas is its own cluster. Those runs are the DFT code's, all-electron and scalar-relativistic, with the functionals in x2c-TZVPPall with added diffuse functions, and with no counterpoise correction. CCSD(T) is on restricted Hartree–Fock orbitals, with a frozen core and frozen natural orbitals, in x2c-TZVPPall, and MP2 adds the step to x2c-QZVPPall with diffuse functions, without extrapolating. Whatever the cluster leaves out, such as most of a molecule's binding by dispersion, stays the hybrid's. As a test of the cut, the change from r²SCAN+rVV10 to ωB97M-V in the barrier differs by 0.02 eV between cluster and slab, or 1% of that value.", "zero_point_terms": "They are harmonic, from the vibrations of 12 atoms at and around the reacting bonds, with all the others held.", "warnings": "The optimiser's points go through the program's interface for dynamics, which can warn of a trajectory's energy whenever the search jumps to an unrelated structure. A real change of electronic state at a given structure shows against its single point, and is then listed as a doubt."}, "known_errors": ["Where 17 saddles from the same search were set against experiments, mostly for small molecules on silicon and metals, r²SCAN+rVV10's energy from the gas was off by 0.38 eV on average (70% of their mean size), and too low in 16. Against seven measured activation energies of eliminations from silanes, halodisilanes and germanes in the gas, r²SCAN+rVV10 with zero-point terms was off by 0.18 eV on average (8%), and missed our mark on the changes between like reactions (0.28 eV off, or about 100% of their mean size). On those molecules ωB97M-V (7%) and CCSD(T) (5%) met our marks. The highest step of one atom's removal didn't predict the measured activation energies of eight whole etches of Si and SiO₂, and missed our mark. Three of those, all by halogens or their atoms, had a stage for which no path to a stable product was found, and the other five were off by 0.8 eV on average (about 80%).", "In a random 44 steps with a whole barrier, a harder search from another seed moved that by a mean 0.04 eV (3%), and lowered no highest saddle by over 0.05 eV, but in two it found only a barrier 0.3 or 0.5 eV (5 or 48%) higher. Of eight with a partial or stray path, it lowered one by 1.05 eV (75% of those barriers' mean). Of 11 with no barrier, it gave a saddle in one. ", "Energies are electronic ones, extrapolated to no smearing, with no zero-point, thermal or entropy terms and no spin–orbit coupling. They hold for this slab and coverage, and the slab's size wasn't varied for this case."], "reacting_bonds": {"mechanism_searched": "The reacting Si atom gains Cl, and the Si atom from which it parts gains H.", "site_and_mechanism": "directly", "bonds_to_form": ["Si46–Cl73", "Si43–H74"], "bonds_to_break": ["Cl73–H74", "Si46–Si43"]}, "outcome": "One saddle was found on the path.", "values": [{"quantity": "barrier", "definition": "The energy of the saddle less that of the path's start.", "eV": {"r²SCAN+rVV10": 1.74, "CCSD(T) on a cluster": 2.08, "HSE06-D3(BJ)": 1.91, "rev-vdW-DF2": 1.68, "RPBE": 2.07, "ωB97M-V": 1.99}, "agreement": "The slab's 4 methods with dispersion span 0.31 eV, or 18% of r²SCAN+rVV10's value.", "zero_point_term_to_add_eV": {"r²SCAN+rVV10": -0.06}}, {"quantity": "saddle's energy from the gas", "definition": "The energy of the saddle less that of the reactants apart. It's negative where the saddle lies below the gas's level.", "eV": {"r²SCAN+rVV10": 1.54, "CCSD(T) on a cluster": 1.87, "HSE06-D3(BJ)": 1.66, "rev-vdW-DF2": 1.47, "RPBE": 2.04, "ωB97M-V": 1.78}, "agreement": "The slab's 4 methods with dispersion agree on the sign, and span 0.31 eV, or 20% of r²SCAN+rVV10's value. RPBE, without dispersion, has the same sign as r²SCAN+rVV10.", "zero_point_term_to_add_eV": {"r²SCAN+rVV10": -0.02}}, {"quantity": "reverse barrier", "definition": "The energy of the saddle less that of the path's end.", "eV": {"r²SCAN+rVV10": 1.73, "CCSD(T) on a cluster": 2.01, "HSE06-D3(BJ)": 1.8, "rev-vdW-DF2": 1.6, "RPBE": 1.58, "ωB97M-V": 2.06}, "agreement": "The slab's 4 methods with dispersion span 0.46 eV, or 27% of r²SCAN+rVV10's value.", "zero_point_term_to_add_eV": {"r²SCAN+rVV10": -0.09}}, {"quantity": "adsorption energy", "definition": "The energy of the path's start less that of the reactants apart. It's negative where the gas binds, before it reacts. Only places near the reacting sites were searched.", "eV": {"r²SCAN+rVV10": -0.21, "CCSD(T) on a cluster": -0.21, "HSE06-D3(BJ)": -0.25, "rev-vdW-DF2": -0.21, "RPBE": -0.03, "ωB97M-V": -0.21}, "agreement": "The slab's 4 methods with dispersion agree on the sign, and span 0.04 eV, or 19% of r²SCAN+rVV10's value.", "zero_point_term_to_add_eV": {"r²SCAN+rVV10": 0.04}}, {"quantity": "reaction energy", "definition": "The energy of the path's end less that of the reactants apart. It's negative where the step releases energy. The product is the minimum in which this path ends, and may not be the lowest.", "eV": {"r²SCAN+rVV10": -0.19, "CCSD(T) on a cluster": -0.14, "HSE06-D3(BJ)": -0.14, "rev-vdW-DF2": -0.13, "RPBE": 0.46, "ωB97M-V": -0.28}, "agreement": "The slab's 4 methods with dispersion agree on the sign, and span 0.15 eV, or 79% of r²SCAN+rVV10's value. RPBE, without dispersion, has the opposite sign to r²SCAN+rVV10.", "zero_point_term_to_add_eV": {"r²SCAN+rVV10": 0.07}}], "rate_constants": {"about": "log₁₀ of rates in s⁻¹ over one saddle at one site, by harmonic transition-state theory. Each takes its method's energies, and r²SCAN+rVV10's quantum vibrations of the atoms that the zero-point terms cover, with those under 50 cm⁻¹ raised to that. The spread is that of the methods with dispersion. It isn't the whole error, since tunnelling, other paths, anharmonic motion and the other atoms' entropy are left out. None is given where a barrier is too low for the theory, or from a molecule that the method binds by under 3kT. They haven't been checked against measurements, and aren't rates of growth or etching.", "tables": [{"of": "From the gas over the saddle. It's for a free site and an ideal gas at 1 Torr, and holds while adsorbed molecules mostly desorb again. None is given where they would mostly fill the site.", "rates": [{"celsius": 25, "log10_per_second": {"r²SCAN+rVV10": -22.7, "CCSD(T) on a cluster": -28.3, "HSE06-D3(BJ)": -24.8, "rev-vdW-DF2": -21.6, "RPBE": -31.2, "ωB97M-V": -26.9}, "spread_in_decades": 6.7}, {"celsius": 250, "log10_per_second": {"r²SCAN+rVV10": -11.7, "CCSD(T) on a cluster": -14.9, "HSE06-D3(BJ)": -12.9, "rev-vdW-DF2": -11.1, "RPBE": -16.5, "ωB97M-V": -14.1}, "spread_in_decades": 3.8}, {"celsius": 600, "log10_per_second": {"r²SCAN+rVV10": -5.7, "CCSD(T) on a cluster": -7.6, "HSE06-D3(BJ)": -6.4, "rev-vdW-DF2": -5.3, "RPBE": -8.6, "ωB97M-V": -7.1}, "spread_in_decades": 2.3}]}, {"of": "From the path's start over the saddle. The molecule can desorb instead, so this doesn't rank gases by how readily they react.", "rates": [{"celsius": 25, "log10_per_second": {"r²SCAN+rVV10": -16.5, "CCSD(T) on a cluster": -22.1, "HSE06-D3(BJ)": -19.2, "rev-vdW-DF2": -15.4, "RPBE": null, "ωB97M-V": -20.7}, "spread_in_decades": 6.7}, {"celsius": 250, "log10_per_second": {"r²SCAN+rVV10": -4.3, "CCSD(T) on a cluster": -7.5, "HSE06-D3(BJ)": -5.9, "rev-vdW-DF2": -3.7, "RPBE": null, "ωB97M-V": -6.7}, "spread_in_decades": 3.8}]}, {"of": "Backwards from the path's end over the saddle.", "rates": [{"celsius": 25, "log10_per_second": {"r²SCAN+rVV10": -14.8, "CCSD(T) on a cluster": -19.4, "HSE06-D3(BJ)": -15.9, "rev-vdW-DF2": -12.5, "RPBE": -12.2, "ωB97M-V": -20.4}, "spread_in_decades": 7.9}, {"celsius": 250, "log10_per_second": {"r²SCAN+rVV10": -2.6, "CCSD(T) on a cluster": -5.3, "HSE06-D3(BJ)": -3.2, "rev-vdW-DF2": -1.3, "RPBE": -1.1, "ωB97M-V": -5.8}, "spread_in_decades": 4.5}, {"celsius": 600, "log10_per_second": {"r²SCAN+rVV10": 3.9, "CCSD(T) on a cluster": 2.3, "HSE06-D3(BJ)": 3.5, "rev-vdW-DF2": 4.7, "RPBE": 4.8, "ωB97M-V": 2.0}, "spread_in_decades": 2.7}]}]}, "notes": ["A separate search over sites and conformers found no product of this equation alone that lies more than 0.05 eV below this path's."], "states": {"about": "All of these are r²SCAN+rVV10's, unless a key names another method. An atom's number is its place in the cell, and a bonded neighbour is any atom within about 1.3 times the sum of the covalent radii, which at a saddle can be a mere contact. Energies count from the surface before the step, with any arriving gas far away. An imaginary wavenumber is from DFT's curvature along a direction that the optimiser's model gave, so its size is a lower limit. Stiff vibrations are the harmonic ones above 1300 cm⁻¹, of the atoms around the reacting bonds alone. Bader's charges are left out where their basins were doubtful, and on a slab with covalent bonds between like atoms, where their signs can mislead. Löwdin's are on another scale, and are too positive by the electrons that their orbitals miss, as their mean shows. A slab's gap and edges are those of the whole thin slab at its k-points, surface states and underside included, so they aren't the material's own. Those points omit Γ, so they can overstate even the slab's gap, and serve only to compare states. Where a molecule has no bound empty level, its LUMO is a state of its box. The dipole is the whole cell's, and is positive where its positive end is on top.", "in_order": [{"state": "the surface before the step", "is": "a minimum", "lengths_Å": {"Si46–Si43": 2.35}, "stiff_vibrations_per_cm": [2151, 2153], "bonded_neighbours_Å": {"Si43": "Si47 2.35, Si52 2.35, Si46 2.35, Si28 2.35", "Si46": "F72 1.62, Si37 2.35, Si45 2.35, Si43 2.35"}, "loewdin_charges_e": {"Si43": -0.02, "Si46": 0.7, "mean of all atoms": 0.04}, "gap_eV": {"r²SCAN+rVV10": 1.41, "HSE06-D3(BJ)": 1.84}, "band_edges_from_the_vacuum_eV": {"r²SCAN+rVV10": {"highest_filled": -5.24, "lowest_empty": -3.83}, "HSE06-D3(BJ)": {"highest_filled": -5.48, "lowest_empty": -3.65}}, "dipole_e_Å": -0.13}, {"state": "the arriving gas", "is": "a molecule of HCl", "lengths_Å": {"Cl73–H74": 1.28}, "stiff_vibrations_per_cm": [2973], "bonded_neighbours_Å": {"Cl73": "H74 1.28", "H74": "Cl73 1.28"}, "loewdin_charges_e": {"Cl73": -0.19, "H74": 0.28, "mean of all atoms": 0.05}, "homo_lumo_gap_eV": {"r²SCAN+rVV10": 7.77, "HSE06-D3(BJ)": 8.29}}, {"state": "the path's start", "is": "a minimum", "energy_eV": -0.21, "lengths_Å": {"Si46–Cl73": 4.49, "Si43–H74": 4.23, "Cl73–H74": 1.29, "Si46–Si43": 2.35}, "stiff_vibrations_per_cm": [2154, 2164, 2849], "bonded_neighbours_Å": {"Si43": "Si46 2.35, Si47 2.35, Si52 2.35, Si28 2.35", "Si46": "F72 1.64, Si37 2.34, Si45 2.35, Si43 2.35", "Cl73": "H74 1.29", "H74": "Cl73 1.29"}, "loewdin_charges_e": {"Si43": -0.02, "Si46": 0.68, "Cl73": -0.21, "H74": 0.27, "mean of all atoms": 0.04}, "gap_eV": {"r²SCAN+rVV10": 1.41, "HSE06-D3(BJ)": 1.84}, "dipole_e_Å": -0.32}, {"state": "the saddle", "is": "a saddle", "energy_eV": 1.54, "lengths_Å": {"Si46–Cl73": 2.73, "Si43–H74": 1.72, "Cl73–H74": 1.85, "Si46–Si43": 2.76}, "angles_deg": {"H74–Cl73–Si46": 37, "Si43–Si46–Cl73": 78, "Cl73–H74–Si43": 150, "Si46–Si43–H74": 36}, "imaginary_wavenumber_per_cm": 524, "stiff_vibrations_per_cm": [1415, 2166, 2211], "bonded_neighbours_Å": {"Si43": "H74 1.72, Si47 2.33, Si52 2.36, Si28 2.39, Si46 2.76", "Si46": "F72 1.61, H74 1.69, Si45 2.34, Si37 2.35, Si43 2.76", "Cl73": "none", "H74": "Si46 1.69, Si43 1.72"}, "loewdin_charges_e": {"Si43": 0.12, "Si46": 0.84, "Cl73": -0.42, "H74": 0.06, "mean of all atoms": 0.04}, "gap_eV": {"r²SCAN+rVV10": 1.41, "HSE06-D3(BJ)": 1.84}, "dipole_e_Å": -0.47}, {"state": "the path's end", "is": "a minimum", "energy_eV": -0.19, "lengths_Å": {"Si46–Cl73": 2.08, "Si43–H74": 1.5, "Cl73–H74": 2.72, "Si46–Si43": 3.37}, "stiff_vibrations_per_cm": [2064, 2170, 2172], "bonded_neighbours_Å": {"Si43": "H74 1.50, Si28 2.31, Si47 2.33, Si52 2.33", "Si46": "F72 1.62, Cl73 2.08, Si45 2.36, Si37 2.36", "Cl73": "Si46 2.08", "H74": "Si43 1.50"}, "loewdin_charges_e": {"Si43": 0.18, "Si46": 0.91, "Cl73": -0.23, "H74": -0.11, "mean of all atoms": 0.04}, "gap_eV": {"r²SCAN+rVV10": 1.42, "HSE06-D3(BJ)": 1.85}, "dipole_e_Å": -0.2}]}, "structures": {"about": "Positions in Å of the reacting groups and the atoms that hold them, with the vacuum along +z. The minima and saddles are r²SCAN+rVV10's. The slab is periodic in its plane, so two bonded atoms may be printed a cell apart.", "the path's start": "Si28 1.92 5.55 11.41; Si37 5.78 5.55 13.76; Si43 1.91 5.55 13.76; Si45 3.84 2.20 13.77; Si46 3.85 4.44 14.48; Si47 1.93 7.77 14.53; Si52 0.00 4.44 14.54; F72 3.86 4.44 16.12; Cl73 1.87 3.28 18.35; H74 2.72 3.78 17.52", "the saddle": "Si28 1.96 5.52 11.45; Si37 5.74 5.59 13.68; Si43 1.83 5.59 13.84; Si45 3.83 2.16 13.82; Si46 4.09 4.29 14.74; Si47 1.93 7.81 14.57; Si52 -0.11 4.47 14.56; F72 4.85 4.40 16.14; Cl73 2.24 3.63 16.64; H74 2.48 4.66 15.12", "the path's end": "Si28 1.87 5.58 11.32; Si37 5.85 5.53 13.87; Si43 1.85 5.59 13.63; Si45 3.90 2.15 13.87; Si46 4.47 4.08 15.11; Si47 1.96 7.74 14.51; Si52 0.04 4.41 14.51; F72 5.53 3.47 16.18; Cl73 3.15 4.84 16.53; H74 3.14 4.84 13.81"}, "run_times": ["r²SCAN+rVV10 relaxation, with the learned potential PET-MAD choosing the steps, 8 runs (72 to 74 atoms): 26 to 66 s each on 16 vCPUs (AMD EPYC).", "r²SCAN+rVV10 single point, with a search for lower electronic states, 11 runs (72 to 74 atoms): 39 to 111 s each on 16 vCPUs (AMD EPYC, Intel Xeon).", "search for the step's paths with the learned potential PET-MAD and D3(BJ) (74 atoms): 1,080 s on 16 vCPUs (AMD EPYC).", "starts for a second search with the learned potential PET-MAD and D3(BJ) (74 atoms): 137 s on 8 vCPUs (AMD EPYC).", "searches for saddles and their ends with a learned potential, and not DFT (74 atoms): 34 s on one shared H100.", "single points on a second search's paths with the learned potential PET-MAD and D3(BJ) (74 atoms): 21 s on 4 vCPUs (Intel Xeon).", "r²SCAN+rVV10 relaxation of a molecule in the DFT code, with the learned potential PET-MAD choosing the steps (2 atoms): 14 s on 8 vCPUs (AMD EPYC).", "r²SCAN+rVV10 single point of a molecule in the DFT code, with a search for lower electronic states (2 atoms): 14 s on 8 vCPUs (AMD EPYC).", "r²SCAN+rVV10 search for saddles and their ends in the DFT code, with the learned potential PET-MAD choosing the steps (74 atoms): 1,233 s on 16 vCPUs (AMD EPYC).", "search for the lowest product with the learned potential PET-MAD and D3(BJ) (74 atoms): 144 s on 16 vCPUs (AMD EPYC).", "first guesses at the step's saddles with the learned potential PET-MAD and D3(BJ) (74 atoms): 177 s on 16 vCPUs (AMD EPYC).", "relaxations with a learned potential, and not DFT (74 atoms): 15 s on one shared H100.", "checks of the proposed structures with the learned potential PET-MAD and D3(BJ) (74 atoms): 13 s on 8 vCPUs (AMD EPYC).", "rev-vdW-DF2 single point of a molecule in the DFT code, with a search for lower electronic states (2 atoms): 11 s on 8 vCPUs (AMD EPYC).", "RPBE single point of a molecule in the DFT code, with a search for lower electronic states (2 atoms): 6 s on 8 vCPUs (AMD EPYC).", "HSE06-D3(BJ) single point of a molecule in the DFT code, with a search for lower electronic states (2 atoms): 11 s on 8 vCPUs (AMD EPYC).", "ωB97M-V single point of a molecule in the DFT code, with a search for lower electronic states (2 atoms): 27 s on 8 vCPUs (AMD EPYC).", "rev-vdW-DF2 single point, with a search for lower electronic states (72 atoms): 33 s on 16 vCPUs (AMD EPYC).", "RPBE single point, with a search for lower electronic states (72 atoms): 32 s on 16 vCPUs (AMD EPYC).", "HSE06-D3(BJ) single point, with a search for lower electronic states (72 atoms): 19 s on one H200.", "ωB97M-V single point, with a search for lower electronic states (72 atoms): 43 s on one H100.", "rev-vdW-DF2 single points on 3 structures in the DFT code, with a search for lower electronic states (74 atoms): 242 s on 16 vCPUs (Intel Xeon).", "RPBE single points on 3 structures in the DFT code, with a search for lower electronic states (74 atoms): 118 s on 16 vCPUs (AMD EPYC).", "HSE06-D3(BJ) single points on 3 structures in the DFT code, with a search for lower electronic states (74 atoms): 64 s on one H200.", "ωB97M-V single points on 3 structures in the DFT code, with a search for lower electronic states (74 atoms): 114 s on one H200.", "r²SCAN+rVV10 force constants by finite differences in the DFT code, 4 runs (72 to 74 atoms): 557 to 798 s each on 16 vCPUs (AMD EPYC, Intel Xeon).", "r²SCAN+rVV10 force constants by finite differences in the DFT code (2 atoms): 23 s on 8 vCPUs (AMD EPYC).", "single points of a molecule or a capped cluster in HSE06-D3(BJ), ωB97M-V, r²SCAN+rVV10, in a triple-zeta basis, in the DFT code, 5 runs (2 to 25 atoms): 3 to 37 s each on 8 vCPUs (AMD EPYC).", "CCSD(T) of a molecule or a capped cluster in a triple-zeta basis, with MP2 in a quadruple-zeta one, in the DFT code (23 atoms): 199 s on 16 vCPUs (AMD EPYC).", "CCSD(T) of a molecule or a capped cluster in a triple-zeta basis, with MP2 in a quadruple-zeta one, in the DFT code (2 atoms): 3 s on 8 vCPUs (AMD EPYC).", "CCSD(T) of a molecule or a capped cluster in a triple-zeta basis, with MP2 in a quadruple-zeta one, in the DFT code, 3 runs (25 atoms): 69 to 106 s each on 32 vCPUs (AMD EPYC)."]}